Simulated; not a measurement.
{"formula": "K3CeCl6", "space_group": "R-3", "property": "magnetic ground state among collinear orders", "method": {"name": "r²SCAN+U (U = 1 eV on Ce)", "program": "dft", "known_error": "On oxides and halides of Ce and uranium we have tested it on only two measured magnets, which are too few to give its error."}, "notes": ["The moments are spins alone, and a site's is that within a sphere whose radius is about 0.4 of its atom's shortest bond.", "A label such as Ce1 counts that element's sites, in the structure's order.", "The electrons with a U may settle in several states, and this is the lowest that a search found in this cell. The moment on Ce is the spin alone, without the orbital moment, which opposes the spin and is usually larger.", "In our tests on UO₂, CeO₂ and CeF₃, the gap in r²SCAN+U was about 1 to 3 eV too narrow (against the measured gaps in Chen and Kaltsoyannis, J. Phys. Chem. C 126, 11426, 2022; Lukens et al., Chemical Science, 2023; and Itoh et al., Journal of Luminescence, 2009)."], "caution": "Some of these results are doubtful; see the notes after them.", "structure": {"cell": {"a": 12.77, "c": 15.107}, "sites": [["K", "18f", 0.0469, 0.2711, 0.2033], ["Ce", "3a", 0, 0, 0], ["Ce", "3b", 0, 0, 0.5], ["Cl", "18f", 0.0232, 0.1946, 0.402], ["Cl", "18f", 0.0304, 0.186, 0.8895]], "relaxed_in": "r²SCAN+U (U = 1 eV on Ce)", "starting_structure": "a calculated one from the Alexandria database"}, "values": {"magnetic_order": "ferromagnetic", "kind_of_order_is_decided_in_this_method": false, "net_moment_μB_per_formula_unit": 1.0, "magnetisation_T": 0.033, "site_moments_μB": {"Ce1": 0.99, "Ce2": 0.99}}, "ground_state": {"method": "r²SCAN+U", "program": "dft", "energy_above_hull_meV_per_atom": 30}, "notes_on_the_results": {"notes": ["The magnetic order is undecided, since the lowest states are too close to rank with confidence. One of them has opposed spins and no net moment, and the values are for another. The spins lie 7.6 Å or more apart and hardly couple, so they would be paramagnetic at all but the lowest temperatures.", "This is the lowest state found from six collinear starts. With the full k-points, and relaxed only where that promised a gain, the best other state, in which the share of Ce1–Ce2 pairs that are opposed is half at 7.55 Å and half at 7.79 Å, lies within 0.1 meV per Ce of it."]}}